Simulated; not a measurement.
{"formula": "GaAl3N4", "space_group": "Pm", "property": "surface energy and band edges", "of": {"face": "(0 0 1)", "terminations": ["GaN, with AlN at 0.93 Å beneath it as cut", "AlN, with AlN at 0.87 Å and AlN at 2.66 Å beneath it as cut"]}, "method": {"name": "r²SCAN on a slab, with HSE06 for the band edges that are marked so", "program": "dft", "known_error": "In our tests on ten faces, ionisation energies were on average 0.4 eV off in HSE06 and 0.8 in r²SCAN, and up to 1.1 and 1.7 too low (MgO), and seven faces' affinities 0.3 and 0.4 eV off on average, and up to 0.9 and 1.2; the surface energy is untested."}, "notes": ["The band edges are the crystal's own, and leave out the face's states in the gap, which either side may hold.", "The cut breaks 6.4 Al–N (1.89 Å) and 6.4 Ga–N (1.94 Å) bonds per nm², for the two new faces together.", "The slab's two sides differ, so its energy and stress are their means, and any pair of numbers is in the order of the terminations.", "The slab is bare and stoichiometric. A learned potential (PET-OMat) chose its cut and starting positions, from which r²SCAN relaxed it, with its middle held. A reconstruction may have been missed.", "The remaining notes are on the crystal's structure and ground state.", "The gap in r²SCAN is typically 20 to 30% too narrow, by our tests."], "structure": {"cell": {"a": 5.038, "b": 3.125, "c": 5.411, "beta": 90.04}, "sites": [["Ga", "1a", 0, 0, 0], ["Al", "1a", 0.4985, 0, 0.3346], ["Al", "1b", 0.4988, 0.5, 0.8313], ["Al", "1b", 0.9992, 0.5, 0.4989], ["N", "1a", 0.3888, 0, 0.9999], ["N", "1a", 0.8761, 0, 0.3403], ["N", "1b", 0.3768, 0.5, 0.4991], ["N", "1b", 0.8741, 0.5, 0.8255]], "relaxed_in": "r²SCAN", "starting_structure": "a calculated one from the Materials Project", "slab": {"atoms": 32, "thickness_A": 21.6, "surface_cell": {"a": 3.13, "b": 5.04, "gamma": 90.0}}}, "values": {"mean_surface_energy_J_per_m2": 2.17, "ionisation_energy_eV": [6.33, 6.11], "electron_affinity_eV": [2.18, 1.96], "ionisation_energy_hse06_eV": [6.74, 6.6], "electron_affinity_hse06_eV": [1.81, 1.67], "filled_surface_states_above_valence_top_eV": 0.34, "empty_surface_states_below_conduction_bottom_eV": 0.87, "mean_tensile_surface_stress_averaged_over_directions_N_per_m": -1.7, "outer_atoms_move_out_from_slab_middle_A": [{"Ga": -0.25, "N": -0.07}, {"N": -0.03, "Al": -0.28}]}, "ground_state": {"method": "r²SCAN", "program": "dft", "energy_above_hull_meV_per_atom": 4, "magnetic_order": "none"}, "run_times": {"this_property": ["The learned potential PET-OMat, first guess at the structure, which DFT may not use (8 atoms): 9 s on 4 vCPUs (Intel Xeon).", "The learned potential PET-OMat, screening and relaxations of candidate slabs, 4 runs (at most 128 atoms): from 37 s (1 face) to 3.8 min (13 faces) on 16 vCPUs (AMD EPYC), summing to 6.6 min.", "r²SCAN single point, 13 runs: from 5 s (8 atoms, 140 k-points) to 45 s (24 atoms, 28 k-points, cell with vacuum) on 4 vCPUs, summing to 5.0 min.", "r²SCAN single point, 6 runs: from 15 s (8 atoms, 2,340 k-points) to 50 s (32 atoms, 180 k-points, cell with vacuum) on 16 vCPUs (AMD EPYC), summing to 2.4 min.", "r²SCAN relaxation in a fixed cell, 2 runs (cell with vacuum): 17 s (24 atoms, 24 k-points, 5 steps) and 24 s (32 atoms, 12 k-points, 4 steps) on 4 vCPUs.", "r²SCAN relaxation in a fixed cell, 4 runs (cell with vacuum): from 9 s (32 atoms, 12 k-points, 5 steps) to 23 s (48 atoms, 12 k-points, 5 steps) on 16 vCPUs (AMD EPYC), summing to 74 s.", "r²SCAN single point with band energies, 3 runs (cell with vacuum): from 44 s (48 atoms, 16 k-points, bands at 29 k-points) to 59 s (32 atoms, 28 k-points, bands at 37 k-points) on 16 vCPUs, summing to 2.6 min.", "r²SCAN single point with band energies, 2 runs (8 atoms, bands at 1 k-point): 5 s (105 k-points) and 6 s (72 k-points) on 4 vCPUs (AMD EPYC).", "HSE06 single point with band energies (8 atoms, 72 k-points, bands at 2 k-points): 9 s on 16 vCPUs (AMD EPYC).", "HSE06 single point, 3 runs (cell with vacuum): from 49 s (24 atoms, 12 k-points) to 2.2 min (32 atoms, 9 k-points) on 16 vCPUs (AMD EPYC), summing to 5.2 min.", "Together these used 5.3 vCPU-hours.", "These runs were for 4 cuts of its faces together."]}}